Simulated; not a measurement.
{"formula": "Tl2RuBr6", "space_group": "C2/m", "property": "magnetic ground state among collinear orders", "method": {"name": "r²SCAN+rVV10", "program": "dft", "known_error": "On insulators without a U in our tests, it told rightly whether a magnet has a net moment or is an antiferromagnet in 124 of 135, missed measured ordered moments by 0.4 μB on average, and gave an order to 9 of 22 that really have none. Its competing phases and elements may have used any of our builds. Put on one zero, their energies agreed within 0.13 meV per atom in nine of ten, but about one magnetic run in fifty ended in another state."}, "notes": ["The moments are spins alone, and a site's is that within a sphere whose radius is about 0.4 of its atom's shortest bond. That holds only a third to three quarters of a 4d or 5d ion's spin.", "A label such as Br3 counts that element's sites, in the structure's order.", "The values with spin–orbit coupling rest on a further run, with no atom moved and the spins started along c. All the others leave it out.", "Without a U, the gap in r²SCAN+rVV10 of a compound with moments on an open d shell can be several times too narrow.", "The magnetic orders were compared without spin–orbit coupling, which is strong on Ru, and can change which is lowest."], "caution": "Some of these results are doubtful; see the notes after them.", "values": {"magnetic_order": "antiferromagnetic", "kind_of_order_is_decided_in_this_method": true, "net_moment_μB_per_formula_unit": 0.0, "site_moments_μB": {"Ru": [1.33, -1.33], "Br3": [0.04, -0.04], "Br2": [0.04, -0.04]}, "with_spin_orbit": {"sizes_of_spin_moments_μB": {"Ru": 1.32}}, "without_it_on_the_same_k_points": {"sizes_of_spin_moments_μB": {"Ru": 1.33}}, "list_of_orders": [{"order": "the ground state's order (spins opposed in all of the Ru–Ru pairs at 6.98 Å, all at 7.00 Å and all at 7.25 Å)", "energy_meV_per_magnetic_atom": -15.7}, {"order": "spins opposed in all of the Ru–Ru pairs at 6.98 Å, all at 7.00 Å and none at 7.25 Å", "energy_meV_per_magnetic_atom": -15.1}, {"order": "spins opposed in none of the Ru–Ru pairs at 6.98 Å, all at 7.00 Å and half at 7.25 Å", "energy_meV_per_magnetic_atom": -7.5}, {"order": "spins opposed in all of the Ru–Ru pairs at 6.98 Å, none at 7.00 Å and half at 7.25 Å", "energy_meV_per_magnetic_atom": -6.4}, {"order": "parallel spins", "energy_meV_per_magnetic_atom": 0}]}, "structure": {"cell": {"a": 9.823, "b": 10.733, "c": 6.987, "beta": 134.65}, "sites": [["Tl", "4g", 0, 0.2535, 0], ["Ru", "2c", 0, 0, 0.5], ["Br", "4h", 0, 0.2334, 0.5], ["Br", "4i", 0.2046, 0, 0.9916], ["Br", "4i", 0.2891, 0, 0.5813]], "relaxed_in": "r²SCAN+rVV10", "starting_structure": "a calculated one, made by putting other elements into a structure from the Materials Project or the Crystallography Open Database and relaxing it with the learned potential PET-OMat"}, "ground_state": {"method": "r²SCAN+rVV10", "program": "dft", "energy_above_hull_meV_per_atom": 0}, "notes_on_the_results": {"notes": ["By their coarse meshes of k-points, the list's energies can be several meV off.", "Spins are opposed in all of the Ru–Ru pairs at 6.99 Å and in all at 7.27 Å. With its spins parallel, the net moment is 2.00 μB per formula unit, which counts the spin outside the spheres too.", "This is the lowest state found from seven collinear starts. The list's distances and energies, per Ru, are from rougher runs with fewer k-points, on the structure relaxed from parallel spins. With the two compared states relaxed and with the full k-points, this state lies 18.8 meV per Ru below parallel spins. The list leaves out further states, from −5.0 up."]}}